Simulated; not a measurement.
{"formula": "ZnIn2Se2S2", "space_group": "C2", "property": "lattice thermal conductivity", "of": {"temperature_K": 600}, "method": {"name": "the phonons' Boltzmann equation with three-phonon, four-phonon and isotope scattering, and wave-like tunnelling between branches, on forces from r²SCAN+rVV10", "program": "The DFT code, phono3py 4.13 and FourPhonon 1.3, with our own scripts for the force constants", "known_error": "In our test of r²SCAN near 300 K on 44 crystals that are bonded in three dimensions, it lay typically 13% above single crystals' measured values and 50% above polycrystals', and one in ten was off by a factor of 2."}, "notes": ["Se and S are ordered here on sites with like surroundings, over which a real sample may mix them at random. The conductivity is the ordered model's. Scattering by disorder is left out, so the disordered alloy's may be several times lower, above all where it mixes unlike masses.", "The conductivity is a mean over directions, for the perfect lattice as it is at 0 K, whether or not that survives to this temperature.", "The force constants were fitted to the forces in 206 randomly displaced supercells, with Born charges found by perturbation theory with r²SCAN.", "The strongest bonds set the cubic forces' share, which says little of a loosely held atom.", "The carriers' medians are weighted by the heat that each mode carries, and that of the free path needn't be the product of the other two. These medians follow whichever modes still carry the heat, so more scattering can raise them.", "Branches are counted from the lowest at each wavevector.", "The phonons' mesh has 1,638 wavevectors, and a listed mode's share of the heat is that of all its equivalent wavevectors together. The modes nearest Γ also stand for the longer waves that the mesh misses, so their shares, and those of the lowest frequencies, depend on the mesh. The four-phonon rates are sampled at random, so the lifetime and share of a mode that is scattered mostly that way can be far off.", "Tunnelling between branches is in the conductivity, and is left out of the shares of the heat and of the medians.", "An element's sites are numbered in the order in which the structure lists them.", "Wavevectors q are in the reciprocal axes of the conventional cell.", "The remaining notes are on the crystal's structure and ground state.", "The gap in r²SCAN+rVV10 is typically 20 to 30% too narrow, by our tests."], "structure": {"cell": {"a": 7.849, "b": 11.291, "c": 5.585, "beta": 134.44}, "sites": [["Zn", "2a", 0, 0, 0], ["In", "2a", 0, 0.503, 0], ["In", "2b", 0, 0.7586, 0.5], ["Se", "4c", 0.2104, 0.1372, 0.477], ["S", "4c", 0.2469, 0.3772, 0.9741]], "relaxed_in": "r²SCAN+rVV10", "starting_structure": "a calculated one from the Open Quantum Materials Database"}, "values": {"conductivity_W_per_m_K": 2.8, "conductivity_by_axis_W_per_m_K": {"a": 3.0, "b": 2.8, "c": 2.7}, "principal_conductivities_W_per_m_K": [2.7, 2.8, 3.0], "isotopically_pure_conductivity_W_per_m_K": 2.9, "conductivity_in_100_nm_grains_W_per_m_K": 1.9, "conductivity_by_axis_within_one_100_nm_grain_W_per_m_K": {"a": 2.0, "b": 1.8, "c": 1.8}, "frequency_below_which_heat_is_carried_in_100_nm_grains_cm-1": {"50%": 41, "90%": 79}, "percent_of_heat_by_the_lowest_three_branches_in_100_nm_grains": 82, "lattice_thermal_diffusivity_mm2_per_s": 1.8, "isochoric_heat_capacity_MJ_per_m3_K": 1.61, "heat_carriers": {"median_free_path_nm": 44, "median_speed_km_per_s": 2.0, "median_lifetime_ps": 18, "percent_of_heat_capacity_that_carries_half_the_heat": 0.93}, "frequency_below_which_heat_is_carried_cm-1": {"50%": 34, "90%": 70}, "percent_of_heat_by_frequency_cm-1": {"0 to 10": 5, "10 to 20": 16, "20 to 30": 21, "30 to 40": 19, "40 to 50": 18, "50 to 60": 8, "60 to 70": 4, "70 to 80": 4, "80 to 90": 2, "over 90": 4}, "percent_of_heat_by_branch": {"1": 32, "2": 31, "3": 26, "4": 3, "5": 3, "6": 2, "7 to 21": 5}, "modes_that_carry_the_most_heat": [{"branch": 3, "at": "q = (0, 1/7, 0)", "equivalent_wavevectors": 2, "frequency_cm-1": 14, "speed_km_per_s": 3.3, "lifetime_ps": 110, "percent_of_heat": 1.8}, {"branch": 2, "at": "q = (1/9, 1/7, −1/13)", "equivalent_wavevectors": 4, "frequency_cm-1": 14, "speed_km_per_s": 2.9, "lifetime_ps": 64, "percent_of_heat": 1.6}, {"branch": 1, "at": "q = (1/9, 0, −1/13)", "equivalent_wavevectors": 2, "frequency_cm-1": 9, "speed_km_per_s": 2.3, "lifetime_ps": 160, "percent_of_heat": 1.6}, {"branch": 3, "at": "q = (1/9, 0, −1/13)", "equivalent_wavevectors": 2, "frequency_cm-1": 20, "speed_km_per_s": 4.0, "lifetime_ps": 51, "percent_of_heat": 1.5}, {"branch": 3, "at": "q = (0, 0, 1/13)", "equivalent_wavevectors": 2, "frequency_cm-1": 23, "speed_km_per_s": 3.4, "lifetime_ps": 54, "percent_of_heat": 1.4}, {"branch": 3, "at": "q = (1/9, 1/7, −1/13)", "equivalent_wavevectors": 4, "frequency_cm-1": 26, "speed_km_per_s": 4.1, "lifetime_ps": 27, "percent_of_heat": 1.4}, {"branch": 3, "at": "q = (1/9, 1/7, 0)", "equivalent_wavevectors": 4, "frequency_cm-1": 29, "speed_km_per_s": 3.6, "lifetime_ps": 29, "percent_of_heat": 1.3}, {"branch": 3, "at": "q = (1/9, 0, 0)", "equivalent_wavevectors": 2, "frequency_cm-1": 22, "speed_km_per_s": 3.4, "lifetime_ps": 47, "percent_of_heat": 1.2}], "heat_capacity_weighted_anharmonic_linewidth_percent_of_frequency": 3.0, "cubic_forces_at_classical_thermal_displacements_percent_of_harmonic": 28, "four_phonon_percent_of_heat_carrying_phonons_scattering": 16, "tunnelling_percent_of_conductivity": 4}, "ground_state": {"method": "r²SCAN+rVV10", "program": "dft", "energy_above_hull_meV_per_atom": 20, "magnetic_order": "none"}, "notes_on_the_results": {"notes": ["The direction of the lowest principal value lies 13° from c.", "The conductivity would be 20% higher without four-phonon scattering, and unchanged in the relaxation-time approximation.", "Our own correction for the longest sound waves, which phono3py's mesh samples poorly, gives 10% of the conductivity.", "The grains' walls are taken to scatter every phonon. The conductivity in grains includes 0.10 W/(m K) of tunnelling, which was calculated again with the walls' scattering added to the modes' widths. The values by axis within one grain include tunnelling.", "Tunnelling isn't calculated again for the mean values without four-phonon scattering and with one isotope of each element, but is held at 0.10 W/(m K).", "By the fitted force constants, the lowest optical mode at Γ is 72 cm⁻¹, moving the atoms mostly along a, with 50% of its kinetic energy on In (32% on In1 and 18% on In2), 27% on Se and 15% on Zn; and the lowest mode of the waves that double the cell, at q = (0, 0, 1/2), is 34 cm⁻¹, with 52% of its kinetic energy on In (33% on In2 and 18% on In1) and 35% on Se. Under 40 cm⁻¹ the fit can be off by tens of cm⁻¹, and can hide a weak instability. A mode can be low because its atoms are heavy, so these shares needn't show which atom is held most loosely.", "A separate calculation of its harmonic spectrum, by frozen waves, found no imaginary mode at its own wavevectors."]}, "run_times": {"this_property": ["Drawing of randomly displaced supercells: 2 s on 4 vCPUs (AMD EPYC).", "r²SCAN+rVV10 single point, 158 runs: from 6 s (35 atoms, 6 k-points) to 19 s (35 atoms, 24 k-points) on 16 vCPUs, summing to 27 min.", "r²SCAN+rVV10 single point, 52 runs: from 13 s (21 atoms, 9 k-points) to 29 s (28 atoms, 9 k-points) on 4 vCPUs (AMD EPYC), summing to 16 min.", "r²SCAN DFPT permittivity and Born charges with their ground state (7 atoms, 90 k-points, 320-point k-mesh for the density and further k-points of its own for the field's response): 72 s on 16 vCPUs (AMD EPYC).", "phono3py and FourPhonon, phonon Boltzmann transport with three-phonon scattering and randomly sampled four-phonon processes, after a fit of force constants to given forces (7 atoms, 1,638 three-phonon q-points): 6.9 min on 16 vCPUs (AMD EPYC).", "Together these used 10 vCPU-hours."]}}